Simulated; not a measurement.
{"formula": "Ti3Ag2", "space_group": "I4/mmm", "property": "relaxed structure and formation energy", "method": {"name": "r²SCAN", "program": "dft", "known_error": "On alloys and other crystals with few anions or none in our tests, it missed measured formation enthalpies by 0.05 eV per atom and volumes by 1.5% on average. Its competing phases and elements may have used any of our builds. Put on one zero, their energies agreed within 0.13 meV per atom in nine of ten, but about one magnetic run in fifty ended in another state."}, "notes": ["A learned potential took the relaxation's first steps, and DFT finished it. No distortion of lower symmetry was looked for, except any that an order of spins or orbitals brings, so the crystal may be unstable against one.", "The hull is built from a list of measured and predicted phases of these elements, in the same method. Most of those were relaxed by a learned potential and then loosely by DFT, which in a few left the potential's cell as it was.", "In our tests the cohesive energies of 22 transition metals missed by 0.4 eV per atom on average, and a compound carries its elements' errors in proportion.", "The states at the Fermi level are averaged over about 0.1 eV.", "A label such as Ti1 counts that element's sites, in the structure's order.", "The formation energy is relative to ω-Ti (lower in r²SCAN than its usual form) and fcc Ag.", "Our list of phases has no other structure of this formula, so none was compared.", "r²SCAN can give a metal moments that are too large, or that the real one lacks, and can choose the wrong order."], "values": {"formation_energy_eV_per_atom": -0.001, "energy_above_hull_meV_per_atom": 46, "cohesive_energy_eV_per_atom": 3.96, "band_gap_eV": 0.0, "states_at_fermi_level_per_eV_per_atom": 0.72, "unenhanced_sommerfeld_coefficient_mJ_per_K2_per_mol_of_atoms": 1.7, "density_g_per_cm3": 6.96, "volume_Å3_per_atom": 17.14, "magnetic_order": "ferrimagnetic", "kind_of_order_is_decided_in_this_method": true, "net_moment_μB_per_formula_unit": 0.44, "dimensions_of_bonding": 3, "is_polar": false, "nearest_neighbours_Å": {"Ti–Ag": 2.79, "Ti–Ti": 2.84}, "neighbours": {"Ti1": "12 Ti (8 at 2.84 and 4 at 3.29 Å) and 2 Ag at 3.15 Å", "Ti2": "5 Ag (4 at 2.79 and 1 at 3.13 Å) and 9 Ti (4 at 2.84, 1 at 3.23 and 4 at 3.29 Å)", "Ag": "6 Ti (4 at 2.79, 1 at 3.13 and 1 at 3.15 Å) and 8 Ag (4 at 2.83 and 4 at 3.29 Å)"}, "lowest_mixture_of_other_formulas": [{"formula": "Ti2Ag", "space_group": "I4/mmm", "share_of_atoms": 0.6, "formation_energy_eV_per_atom": -0.043, "structure_is_from": "the Materials Project"}, {"formula": "TiAg", "space_group": "P4/nmm", "share_of_atoms": 0.4, "formation_energy_eV_per_atom": -0.054, "structure_is_from": "the Materials Project"}], "energy_above_that_mixture_meV_per_atom": 46}, "structure": {"cell": {"a": 3.295, "c": 15.786}, "sites": [["Ti", "2a", 0, 0, 0], ["Ti", "4e", 0, 0, 0.3976], ["Ag", "4e", 0, 0, 0.1992]], "relaxed_in": "r²SCAN", "before_relaxation": {"source": "a calculated one from the Alexandria database", "space_group": "I4/mmm", "cell": {"a": 3.169, "c": 17.178}, "sites": [["Ti", "2a", 0, 0, 0], ["Ti", "4e", 0, 0, 0.4025], ["Ag", "4e", 0, 0, 0.197]]}}, "run_times": {"relaxation_and_ground_state": ["The learned potential PET-MAD, first guess at the structure, which DFT may not use (5 atoms): 15 s on 4 vCPUs (AMD EPYC).", "r²SCAN single point, 21 runs: from 4 s (5 atoms, 400 k-points, spin-polarised, light settings) to 56 s (10 atoms, 256 k-points, spin-polarised, light settings) on 4 vCPUs, summing to 6.8 min.", "r²SCAN single point (10 atoms, 256 k-points, spin-polarised, light settings): 3 s on one H100 GPU.", "r²SCAN single point, 6 runs (10 atoms, spin-polarised): from 11 s (288 k-points, light settings) to 2.7 min (512 k-points) on 16 vCPUs, summing to 5.7 min.", "r²SCAN relaxation, 6 runs: from 11 s (5 atoms, 512 k-points, 6 steps) to 25 s (10 atoms, 216 k-points, spin-polarised, 5 steps) on 4 vCPUs, summing to 2.0 min.", "r²SCAN relaxation, 2 runs (10 atoms, spin-polarised): 28 s (576 k-points, 4 steps) and 33 s (280 k-points, 9 steps) on 16 vCPUs.", "r²SCAN single point (10 atoms, 288 k-points, spin-polarised, light settings): 1.8 min on 16 vCPUs (AMD EPYC).", "r²SCAN single point with band energies (10 atoms, 512 k-points, bands at 238 k-points, spin-polarised): 71 s on 16 vCPUs (AMD EPYC).", "Together these used 3.2 vCPU-hours and 3 s of an H100."]}}